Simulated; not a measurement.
{"property": "adsorption energy beyond DFT", "adsorbate": "MeNH2", "adsorbate_name": "methylamine", "adsorbate_formula": "CH5N", "surface": "bare TiN(100)", "series": ["Adsorption of ammonia and the methylamines on bare TiN(100), changing the number of methyl groups", "Adsorption of ammonia and the primary amines, RNH2, on bare TiN(100), changing the group R", "Adsorption of MeNH2 on the metals, nitrides and oxides that meet in selective deposition, changing the surface"], "definition": "The energy of the slab with one adsorbate, less those of the relaxed clean slab and the free adsorbate, so that a negative one means binding. It has no zero-point, thermal or spin–orbit term.", "slab": "The slab was cut from the bulk crystal, with 4 atomic layers. The lowest 2 are held at the bulk's places. Its cell has 52 Ti and 52 N, and one adsorbate on one side, which is 0.86 per nm².", "structures": "A value beyond DFT is from single points on r²SCAN+rVV10's lattice and structures, and not at its own minimum. The structure with the adsorbate is the lowest found in which it stays whole, from poses that learned potentials proposed. Its N is bonded to 1 Ti of the surface.", "methods": {"RPA": "Exact exchange and the RPA's correlation on PBEsol's orbitals, with PAW, cutoffs of 570 eV for the orbitals and 200 eV for the response, and the DFT code's own corrections for that cutoff and for the mesh. It takes the whole slab, without spin, in a cell 24 Å high, with a shifted 2×2 mesh, and the free adsorbate in a box. The slab has Fermi–Dirac smearing of 0.1 eV.", "the functionals": "Plane-wave PAW DFT, with a dipole correction and Gaussian smearing of 0.2 eV, extrapolated to none. r²SCAN+rVV10 relaxed the slabs at a cutoff of 570 eV with a shifted 2×2 mesh, and their energies are single points with a Γ-centred 3×3 mesh. rev-vdW-DF2, vdW-DF2 and RPBE each relaxed the lowest structure and its references again, with no search of its own (so a looser form may be lower in it) and with the slab scaled to its own lattice, at 510 eV (570 for vdW-DF2). The free adsorbate is in a box, at Γ with 0.01 eV of smearing. The DFT code's cutoffs are the middle of a smooth edge, and its single points have its search for lower electronic states. The slab's runs have no spin."}, "known_errors": {"beyond DFT": "This sort of face and adsorbate is unchecked against measurements. In tests of convergence alone, a finer mesh or a higher response cutoff moved the RPA by 0.01 eV (1%) on average.", "the functionals": "Against 5 measured energies of small molecules on RuO₂, IrO₂ and TiN, r²SCAN+rVV10 failed our check. It missed them by 0.47 eV on average (41% of their mean), mostly binding too strongly. The other methods' errors in the energies were 31% in rev-vdW-DF2, 17% in vdW-DF2 and 36% in RPBE. Against the RPA on its own structures, on Cu, Ru, Mo and TiN, r²SCAN+rVV10 bound molecules more strongly by 0.42 eV on average (44%, in 38 cases), and atoms and radicals by 0.45 eV (12%, in 17). rev-vdW-DF2 did so by 21% and 13%. In 70 random cases, two searches that were at least as thorough as this one differed by over 0.05 eV in five (by up to 1.2 eV, or about 50%), and in a sixth only one of them found a minimum with the molecule whole. So a lower structure is missed in a few per cent or more. In 25 cases, 1.3 to 2 times the area moved the energy by 0.02 eV on average (1%), and 0.19 at most. On ten metallic faces two more held layers moved CO's and O's energies by 0.06 eV on average (2%), and by 0.13 at most. "}, "doubts": ["Some of these results are doubtful; see the notes after them."], "adsorption_energy_eV": {"RPA": -0.97, "r²SCAN+rVV10": -1.12, "rev-vdW-DF2": -1.02, "vdW-DF2": -0.93, "RPBE": -0.42}, "agreement": "All the methods agree on the sign.", "structure": {"about": "In Å, from the slab's nearest atom, with z along the outward normal.", "cell_ang": [[10.77, 0.0, 0.0], [0.0, 10.77, 0.0], [0.0, 0.0, 23.0]], "adsorbate": ["C -0.99 0.66 3.05", "N 0.05 -0.04 2.28", "H -0.97 1.72 2.78", "H -1.96 0.25 2.77", "H -0.85 0.57 4.13", "H 0.98 0.32 2.51", "H 0.07 -1.03 2.51"], "nearest_atoms_of_the_slab": ["Ti 0.00 0.00 0.00", "N 2.09 0.41 0.06", "N 0.42 -2.09 0.06", "N -0.41 2.08 0.06", "N -2.08 -0.42 0.06", "Ti -2.48 1.66 -0.09", "Ti -1.65 -2.50 -0.10", "Ti 1.67 2.49 -0.10", "Ti 2.50 -1.67 -0.09", "Ti -0.82 4.14 -0.09", "Ti -4.14 -0.83 -0.09", "N -4.55 1.24 0.07", "N -2.89 3.72 0.06"]}, "notes_on_the_results": {"doubts": ["In r²SCAN+rVV10, the DFT code gave the warning density_in_vacuum for the slab with the adsorbate.", "In rev-vdW-DF2, the DFT code gave the warning density_in_vacuum for the slab with the adsorbate.", "In vdW-DF2, the DFT code gave the warning density_in_vacuum for the slab with the adsorbate.", "In RPBE, the DFT code gave the warning density_in_vacuum for the slab with the adsorbate."]}, "run_times": ["the RPA on PBEsol's orbitals, in the DFT code (111 atoms): 324 s on one H100.", "the RPA on PBEsol's orbitals, in the DFT code (104 atoms): 251 s on one H200.", "the RPA on PBEsol's orbitals, for the free adsorbate, in the DFT code (7 atoms): 20 s on one H200."]}